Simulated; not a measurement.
{"formula": "K4La3CeTe8", "space_group": "R-3m", "property": "electric field gradients and quadrupole couplings", "method": {"name": "r²SCAN+rVV10", "program": "dft", "known_error": "In our tests on 74 crystals, none a known magnet or with a U, 83 quadrupole couplings lay typically 10% from the measured ones, but small ones can be far off, and in four salts with nearly degenerate d orbitals Fe's Mössbauer splittings were mostly 1.6 to 3 times too large."}, "notes": ["The gradients are for atoms at rest. Vzz is the tensor's principal value of largest size. A coupling is the size of eQVzz/h, for the isotope's tabulated quadrupole moment Q (Stone, IAEA, INDC(NDS)-0833, 2021). A site's number counts its element's sites in the structure's order.", "Spin–orbit coupling is left out, which can move the gradients at and beside Ce and Te. In our tests it moved some heavy elements' by next to nothing, and Bi's in Bi₂Se₃ by over half.", "The gradients are those of the magnetic state, whose order, uneven filling of the orbitals or slight distortion can give a site a gradient or an asymmetry that the structure's symmetry forbids. Where it makes a site's atoms differ, the largest is given. An NQR line leaves out the hyperfine field of that order, which would split it.", "The remaining notes are on the crystal's structure and ground state.", "r²SCAN leaves the 4f electron of trivalent Ce at the Fermi level, which can make an insulator a metal. A partly filled 4f shell has several states in r²SCAN, and a calculation can end in one that is up to 0.1 eV per atom above the lowest.", "r²SCAN+rVV10 can choose the wrong magnetic order, or give one to a crystal that really has none."], "caution": "The crystal's structure or ground state is in some doubt; see the notes after the results.", "structure": {"cell": {"a": 9.352, "c": 24.218}, "sites": [["K", "3a", 0, 0, 0], ["K", "9e", 0.5, 0, 0], ["La", "9d", 0.5, 0, 0.5], ["Ce", "3b", 0, 0, 0.5], ["Te", "6c", 0, 0, 0.2403], ["Te", "18h", 0.1656, 0.8344, 0.5733]], "relaxed_in": "r²SCAN+rVV10", "starting_structure": "a calculated one from the Alexandria database"}, "values": {"sites": {"K1": {"Vzz_1e21_V_per_m2": -0.58, "asymmetry": 0.0, "isotope": "39K", "quadrupole_coupling_size_MHz": 0.844, "highest_NQR_line_MHz": 0.422}, "K2": {"Vzz_1e21_V_per_m2": -0.61, "asymmetry": 0.07, "isotope": "39K", "quadrupole_coupling_size_MHz": 0.885, "highest_NQR_line_MHz": 0.443}, "La": {"Vzz_1e21_V_per_m2": 1.76, "asymmetry": 0.13, "Vzz_axis": "at 55° to its shortest bond (to Te)", "isotope": "139La", "quadrupole_coupling_size_MHz": 8.75, "highest_NQR_line_MHz": 1.87}, "Ce": {"Vzz_1e21_V_per_m2": null}, "Te1": {"Vzz_1e21_V_per_m2": 0.5, "asymmetry": 0.0}, "Te2": {"Vzz_1e21_V_per_m2": 0.74, "asymmetry": 0.52}}}, "ground_state": {"method": "r²SCAN+rVV10", "program": "dft", "energy_above_hull_meV_per_atom": 0, "magnetic_order": "ferromagnetic", "kind_of_order_is_decided_in_this_method": false}, "notes_on_the_results": {"notes": ["In 10²¹ V/m², Vzz comes out as +1.18 (asymmetry 0.00) at Ce. That isn't given as a value, since the f shell may be partly filled, and this calculation can't be relied on for which of its orbitals are filled.", "Among the atoms of La, Vzz lies along 3 different directions.", "The remaining notes are on the crystal's structure and ground state.", "The magnetic order is undecided, since the lowest states are too close to rank with confidence. The spins lie 9.4 Å or more apart and hardly couple, so they would be paramagnetic at all but the lowest temperatures.", "Beside the open 4f shell of trivalent Ce, the gap in r²SCAN+rVV10 usually opens at the 4f levels, and one of this size was typically a third of HSE06's in our tests."]}, "run_times": {"this_property": ["r²SCAN+rVV10 single point with electric field gradients (16 atoms, 4×4×4 k-mesh, spin-polarised): 50 s on 16 vCPUs (Intel Xeon)."]}}